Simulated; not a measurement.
{"series": "Cl, at the dangling bond that H104 leaves in a stack of HfO₂/SiO₂ on Si(001), and in stacks of the same bonding, by the channel's share of Ge", "what_changes": "the channel's share of Ge", "about": "These values are gathered from the members' own records, and the series may have further members that aren't given here. A pair of members is compared in the methods that have both. The methods disagree on it if two put it in opposite orders, each by more than any stated margin, and it's otherwise too close to tell if one is within that margin. Signs are counted likewise. A percentage is null where the mean size is within the margin. Agreement between methods doesn't show that they're right.", "quantities": [{"quantity": "the binding energy against the free atoms or radicals, in eV, with the Fermi level at mid-gap in the material that each member names", "methods_and_checks": [{"for": ["25%: a dangling bond on Si, backed by two Si and one Ge, with Si₀.₇₅Ge₀.₂₅"], "about": "Plane-wave PAW DFT, with waves that fade out about a cutoff of 510 eV and end at 561, the one k-point (¼, ¼, ¼) and 0.01 eV of Gaussian smearing. The meta-GGA r²SCAN and the screened hybrid HSE06 each relaxed all the atoms, at a fixed lattice. The learned potential PET-MAD proposed the forms. Each defect is in its lowest held charge, and a group such as OH is whole unless a note says otherwise. A layer's band edges are calculated apart, in the same functional on a k-mesh, and lined up by the potential at its inner atoms. They are the bulk material's, and lack a thin layer's confinement, though a monolayer's are those of the lone sheet. A crystal's have r²SCAN's shift from spin–orbit coupling, which nothing else has, and a glass's lie in the tails of its bands. Against 10 measured activation energies of H₂'s reaction with dangling bonds and of the H's loss, with zero-point terms, HSE06 was 0.35 eV off on average (16% of their size). That missed our marks, but beat predicting no change between like cases. The others' mean misses were: HISS 0.36 eV (17%), r²SCAN 0.39 eV (18%). At the Si and Ge of a channel, its barriers counted from H₂ in the gas were on average 0.33 eV too low (21%), and its energies to free an H atom 0.48 eV too high (18%). Some of the measured barriers count from H₂ dissolved in the oxide, which could move that first error by 0.1 eV (6%) either way. Those are all in Si, SiGe, SiC or SiO₂, and no other material's, passivant's or step's energy was checked. r²SCAN's anharmonic X–H stretches were on average 2.6% from 12 measured ones, some of them on free surfaces. That failed our check, as it did no better between like cases than predicting no change. Against 10 measured levels of dangling bonds at Si and SiC under SiO₂, HSE06 was 0.58 eV off on average (28% of the gap). That failed our check, as it did no better between like cases than predicting no change. On Si its +1/0 levels were on average 0.31 eV too low (28%), and its 0/−1 levels 0.13 eV too high (12%). On SiC those of a C adatom over a second-layer C, which may not be the measured centre, were 2.01 eV too high (62%). Against 46 measured levels of main-group defects in bulk crystals, placed in the middle of such stacks' channels, HSE06 gave a value for 43, and was 0.13 eV off on average (7% of the gap). That missed our marks, but beat predicting no change between like cases. Against 24 measured levels of transition metals placed likewise, HSE06 was 0.18 eV off on average (13% of the gap). That passed our check. Against 9 measured levels in insulators, which are less surely assigned, HSE06 gave a value for 7, and was 0.54 eV off on average (8% of the insulator's calculated gap), mostly too low. That missed our marks, but beat predicting no change between like cases. Against 36 measured valence offsets at insulators, HSE06 was 0.73 eV off on average (36% of their size), mostly too low. That missed our marks, but beat predicting no change between like cases. HSE06's isotropic hyperfine couplings were a median of 22% from 9 measured ones. That missed our marks, but beat predicting no change between like cases. For HfO₂/SiO₂ on Si₀.₇₅Ge₀.₂₅(001), the HSE06 barrier for holes from amorphous HfO₂ into amorphous SiO₂, as a mean over its interfaces, is 0.54 eV (53%) under the median of 2 laboratories' measurements. "}, {"for": ["50%: a dangling bond on Si, backed by two Si and one Ge, with Si₀.₅Ge₀.₅"], "about": "Plane-wave PAW DFT, with waves that fade out about a cutoff of 510 eV and end at 561, the one k-point (¼, ¼, ¼) and 0.01 eV of Gaussian smearing. The meta-GGA r²SCAN and the screened hybrid HSE06 each relaxed all the atoms, at a fixed lattice. The learned potential PET-MAD proposed the forms. Each defect is in its lowest held charge, and a group such as OH is whole unless a note says otherwise. A layer's band edges are calculated apart, in the same functional on a k-mesh, and lined up by the potential at its inner atoms. They are the bulk material's, and lack a thin layer's confinement, though a monolayer's are those of the lone sheet. A crystal's have r²SCAN's shift from spin–orbit coupling, which nothing else has, and a glass's lie in the tails of its bands. Against 10 measured activation energies of H₂'s reaction with dangling bonds and of the H's loss, with zero-point terms, HSE06 was 0.35 eV off on average (16% of their size). That missed our marks, but beat predicting no change between like cases. The others' mean misses were: HISS 0.36 eV (17%), r²SCAN 0.39 eV (18%). At the Si and Ge of a channel, its barriers counted from H₂ in the gas were on average 0.33 eV too low (21%), and its energies to free an H atom 0.48 eV too high (18%). Some of the measured barriers count from H₂ dissolved in the oxide, which could move that first error by 0.1 eV (6%) either way. Those are all in Si, SiGe, SiC or SiO₂, and no other material's, passivant's or step's energy was checked. r²SCAN's anharmonic X–H stretches were on average 2.6% from 12 measured ones, some of them on free surfaces. That failed our check, as it did no better between like cases than predicting no change. Against 10 measured levels of dangling bonds at Si and SiC under SiO₂, HSE06 was 0.58 eV off on average (28% of the gap). That failed our check, as it did no better between like cases than predicting no change. On Si its +1/0 levels were on average 0.31 eV too low (28%), and its 0/−1 levels 0.13 eV too high (12%). On SiC those of a C adatom over a second-layer C, which may not be the measured centre, were 2.01 eV too high (62%). Against 46 measured levels of main-group defects in bulk crystals, placed in the middle of such stacks' channels, HSE06 gave a value for 43, and was 0.13 eV off on average (7% of the gap). That missed our marks, but beat predicting no change between like cases. Against 24 measured levels of transition metals placed likewise, HSE06 was 0.18 eV off on average (13% of the gap). That passed our check. Against 9 measured levels in insulators, which are less surely assigned, HSE06 gave a value for 7, and was 0.54 eV off on average (8% of the insulator's calculated gap), mostly too low. That missed our marks, but beat predicting no change between like cases. Against 36 measured valence offsets at insulators, HSE06 was 0.73 eV off on average (36% of their size), mostly too low. That missed our marks, but beat predicting no change between like cases. HSE06's isotropic hyperfine couplings were a median of 22% from 9 measured ones. That missed our marks, but beat predicting no change between like cases. For HfO₂/SiO₂ on Si₀.₅Ge₀.₅(001), the HSE06 barrier for holes from amorphous HfO₂ into amorphous SiO₂, as a mean over its interfaces, is 0.54 eV (53%) under the median of 2 laboratories' measurements. For HfO₂/SiO₂ on Si₀.₅Ge₀.₅(001), the HSE06 barrier for electrons from Si₀.₅Ge₀.₅ into amorphous SiO₂, as a mean over its interfaces, is 0.75 eV (24%) under one laboratory's measurement. "}], "members": [{"member": "25%: a dangling bond on Si, backed by two Si and one Ge, with Si₀.₇₅Ge₀.₂₅", "note": "The stack was built round an H atom at this site, so a larger passivant may have less room than one that was there as the insulator grew.", "HSE06": 4.04, "HISS": 4.08, "r²SCAN": 4.15}, {"member": "50%: a dangling bond on Si, backed by two Si and one Ge, with Si₀.₅Ge₀.₅", "note": "At mid-gap HSE06 has the charge −1 when bare, and 0 with the passivant. The stack was built round an H atom at this site, so a larger passivant may have less room than one that was there as the insulator grew.", "HSE06": 3.97, "HISS": 4.07, "r²SCAN": 4.03}], "agreement": {"margin": 0.05, "all methods": {"on_each_member's_sign": {"agree": 2, "disagree": 0}, "on_each_pair's_order": {"agree": 0, "disagree": 0, "too_close_to_tell": 1}}, "HISS against HSE06": {"on_each_member's_sign": {"agree": 2, "disagree": 0}, "on_each_pair's_order": {"agree": 0, "disagree": 0, "too_close_to_tell": 1}, "mean_difference": 0.07, "mean_absolute_difference_as_percent_of_the_mean_size": 1.7, "mean_absolute_difference_in_changes_between_members_as_percent_of_their_mean_size": 85.7}, "r²SCAN against HSE06": {"on_each_member's_sign": {"agree": 2, "disagree": 0}, "on_each_pair's_order": {"agree": 1, "disagree": 0}, "mean_difference": 0.085, "mean_absolute_difference_as_percent_of_the_mean_size": 2.1, "mean_absolute_difference_in_changes_between_members_as_percent_of_their_mean_size": 71.4}}}, {"quantity": "the energy that passivation takes up, in eV, with atoms exchanged with their elements and the Fermi level at mid-gap in the material that each member names", "methods_and_checks": [{"for": ["25%: a dangling bond on Si, backed by two Si and one Ge, with Si₀.₇₅Ge₀.₂₅"], "about": "Plane-wave PAW DFT, with waves that fade out about a cutoff of 510 eV and end at 561, the one k-point (¼, ¼, ¼) and 0.01 eV of Gaussian smearing. The meta-GGA r²SCAN and the screened hybrid HSE06 each relaxed all the atoms, at a fixed lattice. The learned potential PET-MAD proposed the forms. Each defect is in its lowest held charge, and a group such as OH is whole unless a note says otherwise. A layer's band edges are calculated apart, in the same functional on a k-mesh, and lined up by the potential at its inner atoms. They are the bulk material's, and lack a thin layer's confinement, though a monolayer's are those of the lone sheet. A crystal's have r²SCAN's shift from spin–orbit coupling, which nothing else has, and a glass's lie in the tails of its bands. Against 10 measured activation energies of H₂'s reaction with dangling bonds and of the H's loss, with zero-point terms, HSE06 was 0.35 eV off on average (16% of their size). That missed our marks, but beat predicting no change between like cases. The others' mean misses were: HISS 0.36 eV (17%), r²SCAN 0.39 eV (18%). At the Si and Ge of a channel, its barriers counted from H₂ in the gas were on average 0.33 eV too low (21%), and its energies to free an H atom 0.48 eV too high (18%). Some of the measured barriers count from H₂ dissolved in the oxide, which could move that first error by 0.1 eV (6%) either way. Those are all in Si, SiGe, SiC or SiO₂, and no other material's, passivant's or step's energy was checked. r²SCAN's anharmonic X–H stretches were on average 2.6% from 12 measured ones, some of them on free surfaces. That failed our check, as it did no better between like cases than predicting no change. Against 10 measured levels of dangling bonds at Si and SiC under SiO₂, HSE06 was 0.58 eV off on average (28% of the gap). That failed our check, as it did no better between like cases than predicting no change. On Si its +1/0 levels were on average 0.31 eV too low (28%), and its 0/−1 levels 0.13 eV too high (12%). On SiC those of a C adatom over a second-layer C, which may not be the measured centre, were 2.01 eV too high (62%). Against 46 measured levels of main-group defects in bulk crystals, placed in the middle of such stacks' channels, HSE06 gave a value for 43, and was 0.13 eV off on average (7% of the gap). That missed our marks, but beat predicting no change between like cases. Against 24 measured levels of transition metals placed likewise, HSE06 was 0.18 eV off on average (13% of the gap). That passed our check. Against 9 measured levels in insulators, which are less surely assigned, HSE06 gave a value for 7, and was 0.54 eV off on average (8% of the insulator's calculated gap), mostly too low. That missed our marks, but beat predicting no change between like cases. Against 36 measured valence offsets at insulators, HSE06 was 0.73 eV off on average (36% of their size), mostly too low. That missed our marks, but beat predicting no change between like cases. HSE06's isotropic hyperfine couplings were a median of 22% from 9 measured ones. That missed our marks, but beat predicting no change between like cases. For HfO₂/SiO₂ on Si₀.₇₅Ge₀.₂₅(001), the HSE06 barrier for holes from amorphous HfO₂ into amorphous SiO₂, as a mean over its interfaces, is 0.54 eV (53%) under the median of 2 laboratories' measurements. "}, {"for": ["50%: a dangling bond on Si, backed by two Si and one Ge, with Si₀.₅Ge₀.₅"], "about": "Plane-wave PAW DFT, with waves that fade out about a cutoff of 510 eV and end at 561, the one k-point (¼, ¼, ¼) and 0.01 eV of Gaussian smearing. The meta-GGA r²SCAN and the screened hybrid HSE06 each relaxed all the atoms, at a fixed lattice. The learned potential PET-MAD proposed the forms. Each defect is in its lowest held charge, and a group such as OH is whole unless a note says otherwise. A layer's band edges are calculated apart, in the same functional on a k-mesh, and lined up by the potential at its inner atoms. They are the bulk material's, and lack a thin layer's confinement, though a monolayer's are those of the lone sheet. A crystal's have r²SCAN's shift from spin–orbit coupling, which nothing else has, and a glass's lie in the tails of its bands. Against 10 measured activation energies of H₂'s reaction with dangling bonds and of the H's loss, with zero-point terms, HSE06 was 0.35 eV off on average (16% of their size). That missed our marks, but beat predicting no change between like cases. The others' mean misses were: HISS 0.36 eV (17%), r²SCAN 0.39 eV (18%). At the Si and Ge of a channel, its barriers counted from H₂ in the gas were on average 0.33 eV too low (21%), and its energies to free an H atom 0.48 eV too high (18%). Some of the measured barriers count from H₂ dissolved in the oxide, which could move that first error by 0.1 eV (6%) either way. Those are all in Si, SiGe, SiC or SiO₂, and no other material's, passivant's or step's energy was checked. r²SCAN's anharmonic X–H stretches were on average 2.6% from 12 measured ones, some of them on free surfaces. That failed our check, as it did no better between like cases than predicting no change. Against 10 measured levels of dangling bonds at Si and SiC under SiO₂, HSE06 was 0.58 eV off on average (28% of the gap). That failed our check, as it did no better between like cases than predicting no change. On Si its +1/0 levels were on average 0.31 eV too low (28%), and its 0/−1 levels 0.13 eV too high (12%). On SiC those of a C adatom over a second-layer C, which may not be the measured centre, were 2.01 eV too high (62%). Against 46 measured levels of main-group defects in bulk crystals, placed in the middle of such stacks' channels, HSE06 gave a value for 43, and was 0.13 eV off on average (7% of the gap). That missed our marks, but beat predicting no change between like cases. Against 24 measured levels of transition metals placed likewise, HSE06 was 0.18 eV off on average (13% of the gap). That passed our check. Against 9 measured levels in insulators, which are less surely assigned, HSE06 gave a value for 7, and was 0.54 eV off on average (8% of the insulator's calculated gap), mostly too low. That missed our marks, but beat predicting no change between like cases. Against 36 measured valence offsets at insulators, HSE06 was 0.73 eV off on average (36% of their size), mostly too low. That missed our marks, but beat predicting no change between like cases. HSE06's isotropic hyperfine couplings were a median of 22% from 9 measured ones. That missed our marks, but beat predicting no change between like cases. For HfO₂/SiO₂ on Si₀.₅Ge₀.₅(001), the HSE06 barrier for holes from amorphous HfO₂ into amorphous SiO₂, as a mean over its interfaces, is 0.54 eV (53%) under the median of 2 laboratories' measurements. For HfO₂/SiO₂ on Si₀.₅Ge₀.₅(001), the HSE06 barrier for electrons from Si₀.₅Ge₀.₅ into amorphous SiO₂, as a mean over its interfaces, is 0.75 eV (24%) under one laboratory's measurement. "}], "members": [{"member": "25%: a dangling bond on Si, backed by two Si and one Ge, with Si₀.₇₅Ge₀.₂₅", "note": "The stack was built round an H atom at this site, so a larger passivant may have less room than one that was there as the insulator grew.", "HSE06": -2.74, "HISS": -2.87, "r²SCAN": -2.86}, {"member": "50%: a dangling bond on Si, backed by two Si and one Ge, with Si₀.₅Ge₀.₅", "note": "At mid-gap HSE06 has the charge −1 when bare, and 0 with the passivant. The stack was built round an H atom at this site, so a larger passivant may have less room than one that was there as the insulator grew.", "HSE06": -2.66, "HISS": -2.86, "r²SCAN": -2.74}], "agreement": {"margin": 0.05, "all methods": {"on_each_member's_sign": {"agree": 2, "disagree": 0}, "on_each_pair's_order": {"agree": 0, "disagree": 0, "too_close_to_tell": 1}}, "HISS against HSE06": {"on_each_member's_sign": {"agree": 2, "disagree": 0}, "on_each_pair's_order": {"agree": 0, "disagree": 0, "too_close_to_tell": 1}, "mean_difference": -0.165, "mean_absolute_difference_as_percent_of_the_mean_size": 6.1, "mean_absolute_difference_in_changes_between_members_as_percent_of_their_mean_size": 87.5}, "r²SCAN against HSE06": {"on_each_member's_sign": {"agree": 2, "disagree": 0}, "on_each_pair's_order": {"agree": 1, "disagree": 0}, "mean_difference": -0.1, "mean_absolute_difference_as_percent_of_the_mean_size": 3.7, "mean_absolute_difference_in_changes_between_members_as_percent_of_their_mean_size": 50.0}}}]}